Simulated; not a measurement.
{"formula": "Sr4RhTaO8", "space_group": "Cmmm", "property": "surface energy and band edges", "of": {"face": "(0 2 1)", "termination": "half a plane of Rh, with O at 0.75 Å beneath it as cut"}, "method": {"name": "r²SCAN on a slab, with HSE06 for the band edges that are marked so", "program": "dft", "known_error": "In our tests on ten faces, ionisation energies were on average 0.4 eV off in HSE06 and 0.8 in r²SCAN, and up to 1.1 and 1.7 too low (MgO), and seven faces' affinities 0.3 and 0.4 eV off on average, and up to 0.9 and 1.2; the surface energy is untested."}, "notes": ["The band edges given are the crystal's own.", "The surface stress is rough: in our test on one face of a metal, it went from 0.8 to 1.9 N/m with the mesh and the thickness.", "The cut leaves half of one plane on each side, and a face that ends in a whole plane can have very different values.", "The cut breaks 21.2 Sr–O (2.47 to 2.79 Å) and 6.4 Rh–O (2.00 to 2.09 Å) bonds per nm², for the two new faces together.", "The slab is bare and stoichiometric. A learned potential (PET-OMat) chose its cut and starting positions, from which r²SCAN relaxed it, with its middle held. A reconstruction may have been missed.", "The values leave out spin–orbit coupling.", "The remaining notes are on the crystal's structure and ground state.", "In our tests on compounds of Rh, Ir, Pd, Pt or Au with oxygen or a halogen, the gap in r²SCAN was typically 30 to 50% narrower than HSE06's, which may itself be too wide."], "caution": "Some of these results are doubtful; see the notes after them.", "structure": {"cell": {"a": 5.574, "b": 12.697, "c": 5.568}, "sites": [["Sr", "4i", 0, 0.3524, 0], ["Sr", "4j", 0, 0.1453, 0.5], ["Rh", "2a", 0, 0, 0], ["Ta", "2c", 0.5, 0, 0.5], ["O", "4i", 0, 0.1642, 0], ["O", "4j", 0, 0.34, 0.5], ["O", "8o", 0.2529, 0, 0.2539]], "relaxed_in": "r²SCAN", "starting_structure": "a guess, made by putting other elements into another crystal's structure, and relaxing or resizing it with learned potentials", "slab": {"atoms": 140, "thickness_A": 20.9, "surface_cell": {"a": 8.89, "b": 11.15, "gamma": 108.3}}}, "values": {"surface_energy_J_per_m2": 1.43, "ionisation_energy_eV": 3.83, "electron_affinity_eV": 1.9, "ionisation_energy_hse06_eV": 4.21, "electron_affinity_hse06_eV": 0.7, "work_function_eV": 3.86, "gap_at_face_eV": 0.0, "tensile_surface_stress_averaged_over_directions_N_per_m": -0.2, "outer_atoms_move_out_from_slab_middle_A": {"Rh": -0.68}}, "ground_state": {"method": "r²SCAN", "program": "dft", "energy_above_hull_meV_per_atom": 0, "magnetic_order": "none"}, "notes_on_the_results": {"notes": ["Relaxing moves O atoms by up to 1.4 Å, so the values are of a face that has rearranged, and may no longer end as it was cut.", "The face has states of its own at the Fermi level. Moments or a larger reconstruction could open a gap and lower the energy.", "HSE06 was run on a mesh that is coarse for a slab with no gap, so its band edges are less sure.", "HSE06 changes the step in potential across the face by 0.6 eV, far more than usual, so its band edges are less sure."]}, "run_times": {"this_property": ["The learned potential PET-OMat, first guess at the structure, which DFT may not use (14 atoms): 8 s on 4 vCPUs (Intel Xeon).", "The learned potential PET-OMat, screening and relaxations of candidate slabs, 3 runs (at most 128 atoms): from 1.9 min (1 face) to 9.8 min (14 faces) on 16 vCPUs, summing to 15 min.", "r²SCAN relaxation in a fixed cell, 8 runs (cell with vacuum): from 15 s (28 atoms, 9 k-points, 4 steps) to 10 min (140 atoms, 20 k-points, 8 steps) on 16 vCPUs (Intel Xeon), summing to 31 min.", "r²SCAN single point, 4 runs: from 20 s (14 atoms, 4×4×4 k-mesh) to 2.1 min (42 atoms, 16 k-points, cell with vacuum) on 4 vCPUs (Intel Xeon), summing to 3.9 min.", "r²SCAN single point, 8 runs: from 31 s (84 atoms, 6 k-points, cell with vacuum) to 13 min (140 atoms, 35 k-points, cell with vacuum) on 16 vCPUs (Intel Xeon), summing to 29 min.", "r²SCAN single point with band energies, 3 runs (cell with vacuum): from 73 s (42 atoms, 16 k-points, bands at 28 k-points) to 12 min (140 atoms, 35 k-points, bands at 17 k-points) on 16 vCPUs (Intel Xeon), summing to 20 min.", "r²SCAN single point with band energies, 2 runs (14 atoms, bands at 1 k-point): 13 s (36 k-points) and 17 s (48 k-points) on 4 vCPUs (Intel Xeon).", "HSE06 single point with band energies (14 atoms, 48 k-points, bands at 3 k-points): 32 s on 16 vCPUs (Intel Xeon).", "HSE06 single point, 3 runs (cell with vacuum): from 41 s (28 atoms, 9 k-points) to 18 min (84 atoms, 6 k-points) on 16 vCPUs (Intel Xeon), summing to 29 min.", "Together these used 33 vCPU-hours.", "These runs were for 3 cuts of its faces together."]}}